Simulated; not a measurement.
{"formula": "LiMg4Ru2H13", "space_group": "P6_3/mmc", "property": "Mössbauer parameters", "of": {"nucleus": "99Ru"}, "method": {"name": "r²SCAN", "program": "dft", "known_error": "In our tests its isomer shifts missed 11 measured ones by 0.06 mm/s on average, of a range of 1.9."}, "notes": ["The parameters are for atoms at rest. Velocities are for the γ ray of 89.4 keV. The coupling is eQVzz, for the excited level's tabulated quadrupole moment Q of +231 mb (Stone, IAEA, INDC(NDS)-0833, 2021).", "The isomer shift is against Ru metal, from the density at the nucleus by a straight line that is fitted to the measured shifts of 11 sites. Four of those are complex ions, which we calculated in salts of our own choice. We haven't compared this nucleus's calculated couplings with measured ones.", "The remaining notes are on the crystal's structure and ground state.", "The gap in r²SCAN is typically 20 to 30% too narrow, by our tests."], "values": {"sites": {"Ru": {"isomer_shift_mm_per_s": -0.1, "quadrupole_coupling_mm_per_s": 0.01, "Vzz_1e21_V_per_m2": 0.152, "asymmetry": 0, "Vzz_axis": "along c"}}}, "structure": {"cell": {"a": 4.673, "c": 18.259}, "sites": [["Li", "2c", "1/3", "2/3", 0.25], ["Mg", "4e", 0, 0, 0.149], ["Mg", "4f", "1/3", "2/3", 0.5526], ["Ru", "4f", "1/3", "2/3", 0.1044], ["H", "2b", 0, 0, 0.25], ["H", "12k", 0.1653, 0.3306, 0.0515], ["H", "12k", 0.5007, 1.0014, 0.6596]], "relaxed_in": "r²SCAN", "starting_structure": "a calculated one from the Materials Cloud three-dimensional crystals database, as copied in the data set Massive Atomic Diversity"}, "ground_state": {"method": "r²SCAN", "program": "dft", "energy_above_hull_meV_per_atom": 0, "magnetic_order": "none"}, "notes_on_the_results": {"notes": ["By Löwdin's projections, Ru's d orbitals hold 7.86 electrons, and dxy + dx²−y² − (dxz + dyz)/2 − dz² is +0.02, with z along the axis of Vzz. These counts move charge from anions to cations, so they compare only between sites with like neighbours, and to about 0.03 electron. A positive imbalance makes Vzz more positive, but uneven p orbitals, which aren't counted, often outweigh it."]}, "run_times": {"this_property": ["r²SCAN single point with electric field gradients (40 atoms, 128 k-points): 6 s on 16 vCPUs (AMD EPYC).", "r²SCAN single point (40 atoms, 128 k-points): 8 s on 16 vCPUs (AMD EPYC).", "Together these used 3.7 vCPU-minutes."]}}